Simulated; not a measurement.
{"series": "Nb adatoms on faces of Nb", "what_changes": "the face", "about": "These values are gathered from the members' own records, and the series may have further members that aren't given here. A pair of members is compared in the methods that have both. The methods disagree on it if two put it in opposite orders, each by more than any stated margin, and it's otherwise too close to tell if one is within that margin. Signs are counted likewise. A percentage is null where the mean size is within the margin. Agreement between methods doesn't show that they're right.", "quantities": [{"quantity": "barrier for hopping, in the easiest direction, in eV", "methods_and_checks": ["Plane-wave PAW in the DFT code. Sites and paths were searched on a learned potential that was corrected to each member's first method, and were converged in every semilocal one, while any hybrid's values are single points. A barrier for hopping is the highest saddle on the lowest route that was found from the adatom's lowest site to a copy of it, less that site's energy. On flat faces, mostly of metals, r²SCAN+rVV10's barriers have a median error of 26% against 87 measurements, which misses our mark of 20%."], "members": [{"member": "Nb(100)", "r²SCAN+rVV10": 0.827, "PBEsol": 0.876, "RPBE": 0.847}, {"member": "Nb(110)", "note": "Its own record lists a doubt.", "r²SCAN+rVV10": 0.296, "PBEsol": 0.296, "RPBE": 0.268}], "agreement": {"margin": 0.02, "all methods": {"on_each_member's_sign": {"agree": 2, "disagree": 0}, "on_each_pair's_order": {"agree": 1, "disagree": 0}}, "PBEsol against r²SCAN+rVV10": {"on_each_member's_sign": {"agree": 2, "disagree": 0}, "on_each_pair's_order": {"agree": 1, "disagree": 0}, "mean_difference": 0.0245, "mean_absolute_difference_as_percent_of_the_mean_size": 4.4, "mean_absolute_difference_in_changes_between_members_as_percent_of_their_mean_size": 9.2}, "RPBE against r²SCAN+rVV10": {"on_each_member's_sign": {"agree": 2, "disagree": 0}, "on_each_pair's_order": {"agree": 1, "disagree": 0}, "mean_difference": -0.004, "mean_absolute_difference_as_percent_of_the_mean_size": 4.3, "mean_absolute_difference_in_changes_between_members_as_percent_of_their_mean_size": 9.0}}}, {"quantity": "adsorption energy, in eV", "methods_and_checks": ["Plane-wave PAW in the DFT code. Sites and paths were searched on a learned potential that was corrected to each member's first method, and were converged in every semilocal one, while any hybrid's values are single points. An adsorption energy is from the clean slab and the free atom, and is negative where the atom binds. Against 26 measured adsorption energies of metal atoms, nearly all on metals, r²SCAN+rVV10's median error is 26% (0.53 eV; always guessing the measured median gives 15%), and it binds too strongly in 21. That misses our mark of 10%."], "members": [{"member": "Nb(100)", "r²SCAN+rVV10": -6.331, "PBEsol": -7.407, "RPBE": -6.093}, {"member": "Nb(110)", "note": "Its own record lists a doubt.", "r²SCAN+rVV10": -5.354, "PBEsol": -6.141, "RPBE": -5.054}], "agreement": {"margin": 0.02, "all methods": {"on_each_member's_sign": {"agree": 2, "disagree": 0}, "on_each_pair's_order": {"agree": 1, "disagree": 0}}, "PBEsol against r²SCAN+rVV10": {"on_each_member's_sign": {"agree": 2, "disagree": 0}, "on_each_pair's_order": {"agree": 1, "disagree": 0}, "mean_difference": -0.931, "mean_absolute_difference_as_percent_of_the_mean_size": 15.9, "mean_absolute_difference_in_changes_between_members_as_percent_of_their_mean_size": 29.6}, "RPBE against r²SCAN+rVV10": {"on_each_member's_sign": {"agree": 2, "disagree": 0}, "on_each_pair's_order": {"agree": 1, "disagree": 0}, "mean_difference": 0.269, "mean_absolute_difference_as_percent_of_the_mean_size": 4.6, "mean_absolute_difference_in_changes_between_members_as_percent_of_their_mean_size": 6.3}}}]}